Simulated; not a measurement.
{"step": "CCHCHCHC* → CHCHCHC* + C*", "covered_by": "N*, 4 in the cell, or 3.9 a nm²", "face": "Ir(111)", "about": "Part of a network of reactions for the thermal atomic layer deposition of Ir on itself. The slab was cut from the crystal at rev-vdW-DF2's lattice (a = 3.859 Å), and is 11.1 Å thick, with its lowest 67% of atoms held. In rev-vdW-DF2's tests of this slab with Cl, CO and an adatom, a finer k-mesh than the energies' moved an energy of adsorption by up to 0.02 eV (1.0%), a wider cell (where the site was the same) by 0.05 eV (2.3%), and more held layers by 0.06 eV (2.9%), where the percentages are of those energies' mean size.", "method": "Plane-wave PAW DFT in our DFT code. rev-vdW-DF2 made the structures and vibrations, from starts that learned potentials proposed, and r²SCAN+rVV10, optB88-vdW and RPBE are single points on those structures. optB88-vdW is close kin to rev-vdW-DF2, so their agreement shows little. RPBE has no dispersion, so it binds large fragments too weakly, to the slab and to each other. A star marks what is adsorbed. Energies are electronic, with no zero-point energy unless they say so. PET-MAD ran with D3 dispersion. The slab is Ir96, with its lowest 64 atoms held, in a cell of 1.03 nm² by 27.5 Å, with a dipole correction. Its k-mesh is 2×2 shifted for structures and 3×3 shifted for energies, which are extrapolated from a Gaussian smearing of 0.2 eV. Each energy had a search for lower electronic states. rev-vdW-DF2's also tested for a magnet, and the other methods have spin only where it found one. In a bond or a structure the slab's atoms are marked (s) and the layer's (l), and z is from the slab's highest atom under the layer alone. Atoms count as bonded within 1.22 times the sum of their covalent radii plus 0.1 Å, and hollows of different stacking aren't told apart. Wavenumbers are with the slab held still, so by the reduced mass the stretch of a bond to one of its atoms is too low, by up to about half where that atom is much the lighter. The layer is held still too, so the stretch of a heavy atom's bond to one of its light atoms can be several times too low. The layer's copies are spectators, and whatever the equation names is added to them. Every structure has that same count, which stay whole on the slab but are arranged anew, and its energy is taken against the layer alone, as its own search arranged it, which needn't be the lowest way. What is added can squeeze the spectators into the rest of a small cell, which can cost more than on a wide face at this coverage. Only a metal atom that is added, bare or in a complex, may bond to spectators, and not if one of its ligands is their like. Any other bond to one counts as another species, and so as another step. Whether such a layer would form, or last at a process's temperature, isn't tested here. Each reactant and product is at its lowest found, in a cell of its own with the whole layer.", "the_layer_alone_in_rev-vdW-DF2": {"copies_by_their_bonds": {"N to 3 Ir": 4}}, "search": "The learned potential PET-MAD began 18 scans and 40 guesses with the bonds half made, tried tops in 64 further arrangements of the spectators, and refined the lowest. DFT tried 3 of its lowest paths, and a lower one may exist. Moves between sites, of the spectators too, are taken to be faster than the step.", "known_errors": ["Against 15 barriers of small molecules on Ru, Rh, Ir and NiAl, derived from measurements (three are those of functionals that match molecular beams, one of them RPBE), the mean absolute error was 0.41 eV (46% of the mean size) in rev-vdW-DF2, 0.50 (55%) in r²SCAN+rVV10, 0.35 (39%) in optB88-vdW and 0.16 (18%) in RPBE. On average rev-vdW-DF2 put the 7 from the gas 0.56 eV (77%) too low, the 5 splittings on the surface 0.29 eV (31%) too low and the 3 recombinations 0.28 eV (22%) too high. In rev-vdW-DF2, 29 differences between them of over 0.2 eV (0.87 on average) were 58% off, and 86% had the right sign. So rev-vdW-DF2 missed our pass mark (0.2 eV and 25%, with differences under 50% off and 85% right in sign). RPBE met it. Trends between faces are barely tested. No measured case had a halogen, a precursor or a large ligand, or was on Mo or a silicide.", "That check is of clean faces. Among spectators only two values were checked, water's binding among O on Ru and CO's barrier to burning among O on Rh (with 0.44 of a layer, against the measured 0.5), and the mean absolute error was 0.18 eV (20% of the mean size) in rev-vdW-DF2, 0.33 (37%) in r²SCAN+rVV10, 0.18 (21%) in optB88-vdW and 0.27 (30%) in RPBE. These are too few for a pass.", "A lower arrangement may exist. A fragment that is no step's reactant has seldom had such a start.", "Of 161 random states and tops on covered faces, a search twice as long from another seed found one lower by over 0.1 eV for 29 (18%), by 1.12 eV at most, and only a higher one for 25. It found one for 1 of the 2 that had none.", "In 14 random cases with no spin in the narrower cells, VASP's r²SCAN+rVV10 gave the saddles' heights over their two ends within 0.008 eV of this program's on average (1.0% of their mean size), and 0.04 eV at worst."], "outcome": "The top is a saddle that was converged on DFT's forces, with a negative curvature along its mode. DFT relaxations from its two sides gave the structures before and after it. Those could stop at 0.05 eV/Å, so either may be a shelf and no true minimum.", "top_above_the_reactants_eV": {"covered": {"rev-vdW-DF2": 1.88, "r²SCAN+rVV10": 1.89, "optB88-vdW": 1.86, "RPBE": 1.9, "range": "0.04 eV, 2% of their mean size (0.03 eV without RPBE)"}, "clean": {"rev-vdW-DF2": 1.66, "r²SCAN+rVV10": 1.64, "optB88-vdW": 1.67, "RPBE": 1.72}}, "top_above_the_products_eV": {"covered": {"rev-vdW-DF2": 0.65, "r²SCAN+rVV10": 0.81, "optB88-vdW": 0.49, "RPBE": 0.46, "range": "0.35 eV, 58% of their mean size (0.32 eV without RPBE)"}, "clean": {"rev-vdW-DF2": 1.07, "r²SCAN+rVV10": 1.19, "optB88-vdW": 0.96, "RPBE": 0.98}}, "reaction_energy_eV": {"covered": {"rev-vdW-DF2": 1.22, "r²SCAN+rVV10": 1.08, "optB88-vdW": 1.37, "RPBE": 1.43, "range": "0.35 eV, 27% of their mean size (0.29 eV without RPBE)", "signs": "agree"}, "clean": {"rev-vdW-DF2": 0.59, "r²SCAN+rVV10": 0.45, "optB88-vdW": 0.71, "RPBE": 0.73}}, "rise_of_the_top_from_the_clean_face_eV": {"rev-vdW-DF2": 1.07, "r²SCAN+rVV10": 1.21, "optB88-vdW": 0.98, "RPBE": 0.94, "range": "0.27 eV, 26% of their mean size (0.23 eV without RPBE)", "signs": "agree"}, "rates": {"about": "By transition-state theory, at kT/h over the highest in free energy of the top and the two sides, with no tunnelling, diffusion or count of equivalent paths. Where two fragments meet, a constant is per site, and is to be multiplied by both coverages. The adsorbate's atoms vibrate harmonically on a rigid slab, with imaginary modes and those under 50 cm⁻¹ raised to that, which understates the entropy of what is loosely bound. They leave out the layer's own vibrations and the entropy of its arrangements.", "°C": [200, 300, 400], "forward": {"rev-vdW-DF2_zero_point_change_to_the_top_eV": -0.07, "rev-vdW-DF2_prefactor_over_the_top_at_300_°C_per_s": "3.3e+12", "log10_rate_constant_per_s": {"rev-vdW-DF2": [-6.8, -3.4, -1.0], "r²SCAN+rVV10": [-6.9, -3.5, -1.1], "optB88-vdW": [-6.6, -3.3, -0.9], "RPBE": [-7.0, -3.5, -1.1], "range": [0.4, 0.2, 0.2], "range_without_RPBE": [0.3, 0.2, 0.2]}}, "backward": {"rev-vdW-DF2_zero_point_change_to_the_top_eV": -0.01, "rev-vdW-DF2_prefactor_over_the_top_at_300_°C_per_s": "1.6e+13", "log10_rate_constant_per_s": {"rev-vdW-DF2": [6.3, 7.6, 8.5], "r²SCAN+rVV10": [4.7, 6.2, 7.3], "optB88-vdW": [8.0, 9.0, 9.7], "RPBE": [8.4, 9.3, 9.9], "range": [3.7, 3.1, 2.6], "range_without_RPBE": [3.3, 2.8, 2.4]}}}, "in_rev-vdW-DF2": {"apart": {"CCHCHCHC*": "C to 3 Ir (×2)", "C*": "C to 3 Ir", "CHCHCHC*": "C to 3 Ir; C to 1 Ir (×2); C to 2 Ir"}, "along_the_path": {"before": {"eV_against_the_top_on_the_structures_mesh": -1.14, "parting_C1–C2_Å": 1.45, "bonded": "C to 3 Ir (×2); C to 1 Ir"}, "top": {"eV_against_the_top_on_the_structures_mesh": 0.0, "parting_C1–C2_Å": 2.66, "bonded": "C to 3 Ir (×2); C to 1 Ir"}, "after": {"eV_against_the_top_on_the_structures_mesh": -0.27, "parting_C1–C2_Å": 3.08, "bonded": "C to 3 Ir (×2); C to 2 Ir"}}, "at_the_top": {"bonds_to_the_slab_Å": {"C1–Ir(s)": [1.9, 1.91, 2.04], "C2–Ir(s)": [2.02], "C8–Ir(s)": [2.0, 2.03, 2.08]}, "own_bonds_Å": {"C2–H3": 1.1, "C2–C4": 1.39, "C4–H5": 1.1, "C4–C6": 1.41, "C6–H7": 1.1, "C6–C8": 1.41}, "bader_charge_e": -0.7, "bader_charges_e": {"C1": -0.42, "C2": -0.14, "H3": 0.06, "C4": 0.01, "H5": 0.05, "C6": 0.02, "H7": 0.08, "C8": -0.36}, "work_function_eV": {"the_layer_alone": 5.93, "with_it": 5.19}, "wavenumbers_cm-1": "21 123 197 356 385 393 427 492 557 564 630 650 757 836 905 1028 1161 1196 1234 1383 1426 3025 3043 3055", "to_the_nearest_spectators_Å": ["H3–N(l) 3.29", "C8–N(l) 3.30", "C8–N(l) 4.13"], "structure_Å": "C1 0.00 0.00 1.10; C2 -2.04 -1.36 2.12; H3 -1.42 -2.13 2.59; C4 -2.84 -0.62 2.99; H5 -2.71 -0.80 4.06; C6 -3.75 0.40 2.63; H7 -4.16 1.05 3.41; C8 -4.19 0.55 1.30; Ir(s) -1.57 -0.95 0.20; Ir(s) 1.24 -0.89 -0.04; Ir(s) -0.16 1.51 -0.04; Ir(s) -2.91 1.52 -0.02; Ir(s) -4.23 -0.88 -0.09; Ir(s) -5.60 1.43 0.14; N(l) -0.05 -4.76 1.15; N(l) -7.05 2.21 1.24; N(l) -7.06 -2.42 1.16"}}, "doubts": ["Some of these results are doubtful; see the notes after them."], "notes_on_the_results": {"doubts": ["On a rigid slab the saddle has no imaginary mode, so its lowest one is left out of the rates."]}, "run_times": ["a search for a fragment's layers with the learned potential PET-MAD (116 atoms): 1,474 s on 16 vCPUs (AMD EPYC).", "anneals by molecular dynamics, and relaxations with a learned potential, and not DFT (100 atoms): 90 s on one shared H100.", "relaxations with a learned potential, and not DFT (100 atoms): 1 s on one shared H100.", "rev-vdW-DF2 relaxation of a slab in our DFT code, 5 runs (100 atoms): 60 to 94 s each on 16 vCPUs (AMD EPYC).", "rev-vdW-DF2 single point on a slab in our DFT code, with a search for lower electronic states, 3 runs (100 to 108 atoms): 98 to 2,410 s each on 16 vCPUs (AMD EPYC, Intel Xeon).", "a search for a fragment's poses with the learned potential PET-MAD (104 atoms): 432 s on 16 vCPUs (AMD EPYC).", "a search for a step's saddles with the learned potential PET-MAD, 2 runs (104 to 108 atoms): 540 to 1,160 s each on 16 vCPUs (AMD EPYC, Intel Xeon).", "a search for a fragment's poses among spectators with the learned potential PET-MAD (108 atoms): 298 s on 16 vCPUs (Intel Xeon).", "rev-vdW-DF2 search for a saddle and its ends in our DFT code, with the learned potential PET-MAD choosing the steps (108 atoms): 1,881 s on 16 vCPUs (Intel Xeon).", "r²SCAN+rVV10 single point on a slab in our DFT code, with a search for lower electronic states, 2 runs (100 to 108 atoms): 194 to 246 s each on 16 vCPUs (AMD EPYC).", "optB88-vdW single point on a slab in our DFT code, with a search for lower electronic states, 2 runs (100 to 108 atoms): 56 to 144 s each on 16 vCPUs (AMD EPYC, Intel Xeon).", "RPBE single point on a slab in our DFT code, with a search for lower electronic states, 2 runs (100 to 108 atoms): 61 to 73 s each on 16 vCPUs (AMD EPYC).", "rev-vdW-DF2 force constants of an adsorbate by finite differences in our DFT code, 2 runs (108 atoms): 543 to 780 s each on 16 vCPUs (AMD EPYC, Intel Xeon)."]}